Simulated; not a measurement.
{"film": "amorphous In–Ga–Zn oxide (In:Ga:Zn = 2:1:3)", "defect": "two H in an oxygen vacancy", "method": "Plane-wave PAW DFT in VASP 6.6.1, with the potentials In_d, Ga_d_GW, Zn, O and H, at 450 eV, in a periodic amorphous cell of about 72 metal atoms, made self-consistent at the one k-point (¼, ¼, ¼). Each run begins with a rough one in PBEsol, which in a charged cell gives a BRMIX warning, as it starts from neutral atoms. Every run is a single point at a structure that r²SCAN relaxed in our DFT code, in a cell that a learned potential had quenched. A defect's structure is a minimum from a search about one site. It needn't be the lowest there, nor its charge the stable one. The cell has one defect for about 100 O, and a uniform background cancels any charge. Its O are matched to the perfect film's by the least movement, which also names any vacant site, and a distance from the defect is from the nearest of that site and its H. r²SCAN and LAK are meta-GGAs, and HSE06 is a screened hybrid. A shift is a core electron's binding energy, as XPS sees it, less its element's mean in the perfect cell. An initial-state shift has no hole, and is that of the depth of r²SCAN's 1s level, for the metals too. A shift with the hole comes from the cost in total energy of taking an electron from one atom's O 1s, In 3d, Ga 2p or Zn 2p shell and out of the cell, while the valence electrons relax, without spin, and the atoms and the other core electrons are held. That cost less the 1s level's depth is set against its mean over eight O, or two atoms of that metal, drawn at random from the perfect cell, and the difference is added to the initial-state shift. A defect's cell is aligned with the perfect one on the levels of the half of the atoms that lie furthest from the defect. The atoms described are any hydroxyl's O, the nearest metal to any H on metal and, where electrons are trapped, the nearby metal or pair of metals whose spheres gain most s electrons in r²SCAN. Beside an H, those must also match the metals that hold the electrons in our DFT code. If that leaves no O or no metal, the most changed one is added, which is that within 4 Å whose 1s level the defect moves most, up or down. In, Ga and Zn count as bonded to O within 2.65, 2.35 and 2.5 Å, and to H within 2.45, 2.2 and 2.25, and H to O within 1.3.", "film's_making": "The film is modelled by 7 cubic, periodic and stoichiometric cells of 162 atoms, with no surface and no hydrogen of their own. A learned potential cooled each from a melt, at 10 K/ps from 1,900 to 700 K, at no pressure. 3 more of this film's cells were dropped for beginning to crystallise. r²SCAN relaxed the cells to zero pressure, though a cube keeps a shear stress of about 1 GPa, and aged them: it put a vacancy (neutral, and +2) or a proton at each O, or a hydride beside each metal atom, relaxed, undid that and relaxed again, and kept any form that was over 0.04 eV lower with no O–O or metal–metal bond. A wider search can still find lower ones. A sputtered or ALD film isn't made so, and its structure may differ.", "known_errors": "An initial-state shift can have the wrong sign beside a defect: in our first 450 or so defects, r²SCAN's hole added 0.4 to 1.0 eV at a hydroxyl, and took 0.3 to 1.0 eV from a metal with trapped electrons, 0.2 ± 0.1 from a hydride's metal and 0.1 ± 0.2 from an O beside a vacancy. Beside a charged defect that was alone, with no free carriers, the shifts would be roughly 0.2 eV higher for each positive charge and lower for each negative one, which can be 100% of them, and that isn't added. The few drawn atoms leave the zero of the shifts with a hole unsure by about 0.04 eV, or 8% of a shift of 0.5 eV. In five defects' cells, a cutoff of 600 eV or four k-points moved r²SCAN's shifts by at most 0.01 eV, or 2% of their mean size. Between gases, such shifts were within about 5% of those of PySCF with all electrons, though each metal had only two or three gases. No larger cell was tried, and no second code has repeated a film.", "lab_check": "Against hydroxyls' measured O 1s shifts in eight crystalline hydroxides and oxyhydroxides, r²SCAN's were 14% (0.16 eV) off on average, mostly too small, which passes our bar of 25%. LAK's and HSE06's were 12% off. In amorphous InGaZnO₄, ZnGa₂O₄ and ZnAl₂O₄, seven separations of O 1s from a metal's line, less the same in that metal's own oxide, were 92% (0.23 eV) off in r²SCAN, which misses that bar, though the sources themselves scatter by 0.1 to 0.3 eV. The shifts of metal–metal bonds in GaSe and InSe had the right sign and were 33% too small, but are too few for a test. No shift at a vacancy or a hydride was checked.", "series": "XPS shifts: pairs of H in oxygen vacancies in amorphous In–Ga–Zn oxide (In:Ga:Zn = 2:1:3)", "cell": {"name": "cell 2, site 155", "atoms_with_no_defect": "In24 Ga12 Zn36 O90", "side_Å": 12.63, "film's_density_g/cm³": 6.06}, "charge": "+2", "hydrogen_is": "one H on metal and a hydroxyl", "metals_about_the_vacant_site_in_the_perfect_film": "InZn3", "atoms_within_4_Å_of_the_defect_or_described_below,_by_their_numbers_in_this_cell,_xyz_in_Å": "the vacant site: -3.20 1.82 -1.33; H 161: 0.00 0.00 0.00; H 162: -1.01 -0.94 -0.78; O 128: -1.91 -1.28 -0.95; Zn 64: -3.09 0.28 -0.52; Ga 30: -0.16 1.40 -1.16; In 14: 0.23 -1.09 1.51; O 100: -3.33 0.30 -2.50; O 146: -1.74 1.60 -0.06; Zn 70: -2.04 3.51 -0.68; Zn 38: -2.43 1.76 -3.36; O 103: 0.26 -2.67 0.16; O 83: 1.72 1.22 -1.20; O 91: -3.84 3.85 -0.11; In 13: -1.77 -3.10 0.14; In 15: -5.42 2.98 -0.96; In 3: -2.09 -1.58 -3.07; O 98: -2.30 3.71 -2.93; O 136: -0.64 0.87 -2.88; O 111: -0.76 -3.22 -2.43; O 99: 2.35 -0.82 1.38; Zn 60: -1.23 1.89 1.84; O 113: -1.88 -1.79 1.91; Zn 36: -5.17 0.00 -2.64; O 151: -0.33 0.40 2.98; O 144: -6.15 1.62 -2.27; Ga 32: 0.98 -3.28 -1.51; O 84: -4.35 -0.19 0.83; O 158: 2.16 -1.83 -1.78; O 82: -0.06 3.29 -1.15; In 4: 2.09 0.01 -2.88; O 75: -6.04 2.03 0.89; Ga 33: -4.73 1.25 1.95; Zn 62: 3.24 -1.69 -0.21; O 78: -3.20 2.29 2.34; O 138: -3.88 -3.19 0.13; In 1: 2.12 3.20 -0.55; O 134: -4.78 3.59 -4.41; Ga 35: 3.58 0.61 1.53; O 133: 0.13 3.21 2.38", "atoms": [{"line": "O 1s of atom 128", "is": "a hydroxyl's O", "neighbours_(and_how_many_O_each_metal_has)": "Zn at 2.00 Å (4 O), In at 2.14 Å (5 O), In at 2.15 Å (5 O); H at 0.980 Å", "from_the_defect_Å": 0.98, "in_the_perfect_film": "Zn at 1.92 Å (4 O), In at 2.05 Å (5 O), In at 2.08 Å (5 O), Zn at 2.48 Å (5 O)", "moved_from_there_Å": 0.9, "initial-state_shift_in_r²SCAN_eV": 1.28, "of_which_the_change_from_the_perfect_film_eV": 1.61, "shift_with_the_hole_eV": {"r²SCAN": 1.99, "LAK": 2.11, "HSE06": 2.03}}, {"line": "Ga 2p of atom 30", "is": "the nearest metal to an H on metal", "neighbours": "O at 1.86, 1.89, 1.89 and 1.93 Å; H at 1.82 Å; nearest metal Zn at 2.87 Å", "from_the_defect_Å": 1.82, "in_the_perfect_film": "O at 1.84, 1.85, 1.85 and 1.86 Å; nearest metal Zn at 2.99 Å", "moved_from_there_Å": 0.15, "initial-state_shift_in_r²SCAN_eV": 0.12, "of_which_the_change_from_the_perfect_film_eV": 0.04, "shift_with_the_hole_eV": {"r²SCAN": -0.05, "LAK": -0.07, "HSE06": -0.05}}], "other_atoms_within_4_Å": {"columns": "the atom (and its neighbours), its distance from the defect in Å, its initial-state shift in r²SCAN, and the change in that from the perfect film, in eV", "rows": ["Zn 64 (4 O) 1.74 0.49 0.52", "In 14 (5 O and 1 H, was 6 O) 1.88 0.28 0.02", "O 100 (InZn3, was InGaZn2) 1.92 0.37 0.90", "O 146 (GaZn3, was InGaZn2) 1.94 0.43 -0.28", "Zn 70 (5 O) 2.15 0.11 -0.10", "Zn 38 (4 O, was 5 O) 2.18 0.63 0.55", "O 103 (In3Ga, was In2Ga) 2.34 -0.27 0.19", "O 83 (In2Ga) 2.42 -0.02 -0.25", "O 91 (In2Zn) 2.46 -0.18 0.37", "In 13 (5 O) 2.47 0.20 0.18", "In 15 (4 O, was 5 O) 2.53 0.31 0.41", "In 3 (5 O) 2.61 0.11 0.80", "O 98 (InGaZn2) 2.64 0.71 0.39", "O 136 (GaZn2) 2.79 0.22 -0.15", "O 111 (In2Ga) 2.83 0.19 0.13", "O 99 (In2GaZn) 2.85 0.69 -0.09", "Zn 60 (4 O) 2.92 0.56 0.04", "O 113 (In2Zn2) 2.95 0.11 0.26", "Zn 36 (4 O) 2.99 -0.13 -0.07", "O 151 (InGaZn2) 3.02 0.59 0.11", "O 144 (InZn2, was In2Zn2) 3.11 0.09 0.15", "Ga 32 (5 O) 3.15 -0.17 0.07", "O 84 (InGaZn2) 3.16 0.59 0.38", "O 158 (InGaZn2) 3.34 0.25 0.04", "O 82 (In2GaZn) 3.47 -0.11 -0.27", "In 4 (5 O) 3.56 -0.17 0.05", "O 75 (InGaZn) 3.61 0.33 0.02", "Ga 33 (4 O) 3.66 0.24 0.04", "Zn 62 (4 O) 3.66 0.63 -0.17", "O 78 (InGaZn2) 3.70 0.52 -0.14", "O 138 (InGaZn2) 3.76 0.77 0.45", "In 1 (6 O) 3.88 0.18 -0.25", "O 134 (Ga2Zn) 3.89 0.21 0.15", "Ga 35 (4 O) 3.95 0.30 -0.03", "O 133 (Zn3) 4.00 -0.18 -0.03"]}, "initial-state_shifts_in_r²SCAN_of_the_cell's_88_O_other_than_a_hydroxyl's": {"mean_change_from_the_perfect_film_of_the_20_within_4_Å_eV": 0.12, "greatest_eV": {"here": 1.03, "at_the_same_sites_in_the_perfect_film": 0.79}, "number_over_+0.8_eV": {"here": 1, "at_the_same_sites_in_the_perfect_film": 0}}, "rough_addition_to_the_shifts_beside_the_defect_if_it_were_alone,_with_no_background_or_free_carriers,_as_a_point_charge_in_the_film's_calculated_static_permittivity_eV": 0.38, "mean_seconds_for_one_hole_on_16_vCPUs,_with_the_last_two_starting_from_r²SCAN's_orbitals": {"the start in PBEsol": 210, "r²SCAN": 432, "LAK": 587, "HSE06": 2710}, "run_times": ["r²SCAN ground state, with core levels and field gradients, in VASP, 2 runs (162 to 163 atoms): 803 to 1,687 s each on 16 vCPUs (AMD EPYC, Intel Xeon).", "single points with a core hole in r²SCAN, then LAK, then HSE06, in VASP, 2 runs (163 atoms): 3,664 to 4,218 s each on 16 vCPUs (AMD EPYC).", "LAK ground state, with core levels and field gradients, in VASP (163 atoms): 780 s on 16 vCPUs (Intel Xeon).", "HSE06 ground state, with core levels and field gradients, in VASP (163 atoms): 3,700 s on 16 vCPUs (AMD EPYC)."]}